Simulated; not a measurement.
{"step": "cyclo[C(CH3)(SiI3)CHCHCHCH]* → cyclo[C(CH3)(SiI2)CHCHCHCH]* + I*", "face": "ZrSi₂(021)", "about": "Part of a network of reactions for the thermal atomic layer deposition of ZrSi2 on itself. The slab was cut from the crystal at rev-vdW-DF2's lattice (a = 3.698, b = 14.789, c = 3.674 Å), and is 8.9 Å thick, with its lowest 56% of atoms held and Si outermost. In rev-vdW-DF2 it had the lowest surface energy, by only 2.8%, of 36 endings of 9 low-index faces that aren't polar, each in its smallest cell, at chemical potentials midway between those of the film's equilibria with its two neighbouring solids. In rev-vdW-DF2's tests of this slab with Cl, CO and an adatom, a finer k-mesh than the energies' moved an energy of adsorption by up to 0.02 eV (1.3%), a wider cell (where the site was the same) by 0.03 eV (2.3%), and more held layers by 0.10 eV (7.1%), where the percentages are of those energies' mean size. By rev-vdW-DF2's static energies this ending would take up more Si even at the film's Si-poor limit, so a lone fragment here binds to a face that would probably be partly covered.", "method": "Plane-wave PAW DFT in our DFT code. rev-vdW-DF2 made the structures and vibrations, from starts that learned potentials proposed, and r²SCAN+rVV10, optB88-vdW and RPBE are single points on those structures. optB88-vdW is close kin to rev-vdW-DF2, so their agreement shows little, and RPBE has no dispersion, so it binds large fragments too weakly. A star marks what is adsorbed. Each fragment is alone in its cell on a clean face, where a film that grows is crowded and rough. Energies are electronic, with no zero-point energy unless they say so. The slab is Zr30Si60, with its lowest 50 atoms held, in a cell of 1.53 nm² by 27.5 Å, with a dipole correction. Its k-mesh is 2×2 shifted for structures and 2×2 shifted for energies, which are extrapolated from a Gaussian smearing of 0.2 eV. Each energy had a search for lower electronic states. rev-vdW-DF2's also tested for a magnet, and the other methods have spin only where it found one. Wavenumbers are with the slab held still, so by the reduced mass the stretch of a bond to one of its atoms is too low, by up to about half where that atom is much the lighter. Reactants and products are each at their lowest found, and apart, from runs that aren't among those timed here. For a metal complex that any cycle doses, a whole silane, H2, O2, O3 and N2O, that is only among the forms in which it lands from the gas. Free molecules and solids were relaxed in rev-vdW-DF2 too, in cells and meshes of their own, and each method has one cutoff for them and the slab. Atoms count as bonded within 1.22 times the sum of their covalent radii plus 0.1 Å, and hollows of different stacking aren't told apart.", "search": "The learned potential PET-MAD began 18 scans and 40 guesses with the bonds half made, and refined the lowest, which it also tried at 24 other places. Another learned potential climbed from 32 copies of the lowest tops. DFT tried 1 of the lowest paths, and a lower one may exist. Moves between sites and conformers are taken to be faster than the step. One calculator jumped between all these structures, which is the likely cause of any warning on its trajectory's energy.", "known_errors": ["Against 15 barriers of small molecules on Ru, Rh, Ir and NiAl, derived from measurements (three are those of functionals that match molecular beams, one of them RPBE), the mean absolute error was 0.41 eV (46% of the mean size) in rev-vdW-DF2, 0.50 (55%) in r²SCAN+rVV10, 0.35 (39%) in optB88-vdW and 0.16 (18%) in RPBE. On average rev-vdW-DF2 put the 7 from the gas 0.56 eV (77%) too low, the 5 splittings on the surface 0.29 eV (31%) too low and the 3 recombinations 0.28 eV (22%) too high. In rev-vdW-DF2, 29 differences between them of over 0.2 eV (0.87 on average) were 58% off, and 86% had the right sign. So rev-vdW-DF2 missed our pass mark (0.2 eV and 25%, with differences under 50% off and 85% right in sign). RPBE met it. Trends between faces are barely tested. No measured case had a halogen, a precursor or a large ligand, or was on Mo or a silicide.", "A random 162 steps were searched again on PET-MAD alone, about three times as hard and from another seed. In rev-vdW-DF2 its top was over 0.1 eV lower (about 14% of a typical barrier) in 24, and that much higher in 11. Only 10 of the lower ones were converged saddles that lead to the products, and those were at most 0.5 eV lower.", "As a test of the program alone, VASP made r²SCAN+rVV10 single points on the same structures for 1099 steps of smaller fragments without spin. Its barriers differed from our DFT code's by a mean 0.004 eV (0.6% of their mean size), and by at most 0.03."], "outcome": "The top is a saddle that was converged on DFT's forces, with a negative curvature along its mode. DFT relaxations from its two sides gave the structures before and after it. Those could stop at 0.05 eV/Å, so either may be a shelf and no true minimum.", "top_above_the_reactants_eV": {"rev-vdW-DF2": 0.21, "r²SCAN+rVV10": 0.41, "optB88-vdW": 0.24, "RPBE": 0.4, "range": "0.20 eV, 63% of their mean size (0.20 eV without RPBE)"}, "top_above_the_free_molecule_eV": {"rev-vdW-DF2": -1.06, "r²SCAN+rVV10": -1.0, "optB88-vdW": -1.07, "RPBE": 0.92, "range": "1.99 eV, 197% of their mean size (0.07 eV without RPBE)", "signs": "differ, but only by RPBE's"}, "reaction_energy_eV": {"rev-vdW-DF2": -1.49, "r²SCAN+rVV10": -1.45, "optB88-vdW": -1.36, "RPBE": -0.87, "range": "0.62 eV, 48% of their mean size (0.13 eV without RPBE)", "signs": "agree"}, "rates": {"about": "By transition-state theory, at kT/h over the highest in free energy of the top and the two sides, with no tunnelling, diffusion or count of equivalent paths. Where two fragments meet, a constant is per site, and is to be multiplied by both coverages. The adsorbate's atoms vibrate harmonically on a rigid slab, with imaginary modes and those under 50 cm⁻¹ raised to that, which understates the entropy of what is loosely bound.", "°C": [200, 300, 400], "forward": {"rev-vdW-DF2_zero_point_change_to_the_top_eV": -0.06, "rev-vdW-DF2_prefactor_over_the_top_at_300_°C_per_s": "3.4e+12", "log10_rate_constant_per_s": {"rev-vdW-DF2": [10.9, 11.2, 11.4], "r²SCAN+rVV10": [8.8, 9.5, 9.9], "optB88-vdW": [10.5, 10.9, 11.2], "RPBE": [8.8, 9.5, 10.0], "range": [2.1, 1.7, 1.5], "range_without_RPBE": [2.1, 1.7, 1.5]}}, "backward": {"rev-vdW-DF2_zero_point_change_to_the_top_eV": -0.05, "rev-vdW-DF2_prefactor_over_the_top_at_300_°C_per_s": "2.4e+12", "log10_rate_constant_per_s": {"rev-vdW-DF2": [-5.1, -2.1, 0.1], "r²SCAN+rVV10": [-6.8, -3.5, -1.1], "optB88-vdW": [-4.1, -1.2, 0.8], "RPBE": [-0.6, 1.7, 3.3], "range": [6.2, 5.2, 4.4], "range_without_RPBE": [2.7, 2.3, 1.9]}}, "from_the_gas": {"about": "Of an ideal gas that is trapped at every collision, and then either leaves or takes this step, on 15 sites a nm².", "collisions_per_site_and_s_at_10_Pa": [3700.0, 3300.0, 3100.0], "log10_chance_per_collision": {"rev-vdW-DF2": [0.0, 0.0, -0.1], "r²SCAN+rVV10": [0.0, 0.0, -0.1], "optB88-vdW": [0.0, 0.0, 0.0], "RPBE": [-16.9, -15.2, -13.9], "range": [16.9, 15.2, 13.9], "range_without_RPBE": [0.0, 0.0, 0.1]}}}, "in_rev-vdW-DF2": {"apart": {"cyclo[C(CH3)(SiI3)CHCHCHCH]*": "C to 1 Si (×2)", "cyclo[C(CH3)(SiI2)CHCHCHCH]*": "Si to 1 Si; I to 1 Zr; C to 1 Zr (×3); C to 1 Si", "I*": "I to 1 Si and 1 Zr"}, "along_the_path": {"before": {"eV_against_the_top_on_the_structures_mesh": -0.17, "parting_Si6–I8_Å": 2.49, "bonded": "C to 1 Si and 1 Zr; H to 1 Zr; C to 1 Si"}, "top": {"eV_against_the_top_on_the_structures_mesh": 0.0, "parting_Si6–I8_Å": 3.06, "bonded": "I to 1 Si and 1 Zr; C to 1 Si (×2); H to 1 Zr (×2)"}, "after": {"eV_against_the_top_on_the_structures_mesh": -0.17, "parting_Si6–I8_Å": 3.82, "bonded": "I to 1 Si and 1 Zr; I to 1 Si; C to 1 Si and 1 Zr (×2); H to 1 Zr (×2)"}}, "at_the_top": {"bonds_to_the_slab_Å": {"I8–Si(s)": [2.71], "I8–Zr(s)": [3.07], "C14–Si(s)": [2.01], "H15–Zr(s)": [2.28], "C16–Si(s)": [1.99], "H17–Zr(s)": [2.34]}, "own_bonds_Å": {"C1–C5": 1.54, "C5–Si6": 1.98, "Si6–I7": 2.51, "Si6–I8": 3.06, "Si6–I9": 2.54, "C5–C10": 1.5, "C10–C12": 1.34, "C12–C14": 1.49, "C5–C16": 1.58, "C14–C16": 1.6}, "bader_charge_e": -1.65, "bader_charges_e": {"C1": -0.0, "C5": -0.52, "Si6": 1.27, "I7": -0.44, "I8": -0.33, "I9": -0.41, "C10": -0.03, "C12": -0.03, "C14": -0.55, "C16": -0.58}, "work_function_eV": {"clean": 4.93, "with_it": 4.91}, "d_band_centre_of_the_bonded_atoms_when_clean_eV": 1.31, "largest_move_of_a_slab_atom_Å": 0.24, "wavenumbers_cm-1": "24i 19 21 27 49 55 66 88 92 101 125 178 218 221 249 274 307 342 368 391 427 560 599 687 733 750 806 830 912 928 979 1034 1042 1058 1097 1121 1143 1221 1237 1309 1348 1416 1430 1578 2485 2544 2913 2973 3004 3084 3103", "structure_Å": "C1 0.00 0.00 2.55; H2 -0.05 -1.01 2.12; H3 -0.34 -0.06 3.60; H4 -0.71 0.64 2.00; C5 1.44 0.52 2.48; Si6 1.50 2.33 3.28; I7 0.71 2.10 5.65; I8 -0.73 3.65 1.66; I9 3.97 2.91 3.38; C10 2.36 -0.43 3.19; H11 2.19 -0.70 4.23; C12 3.32 -0.95 2.41; H13 4.06 -1.69 2.72; C14 3.30 -0.39 1.02; H15 4.23 0.26 0.94; C16 2.07 0.63 1.04; H17 2.59 1.64 0.99; Zr(s) -0.25 5.06 -1.03; Si(s) -2.15 3.02 -0.57; Si(s) 3.26 -1.75 -0.46; Zr(s) 5.23 0.20 -1.10; Si(s) 0.81 0.44 -0.49; Zr(s) 2.53 2.63 -1.12"}}, "notes": ["cyclo[C(CH3)(SiI3)CHCHCHCH]* is taken as it lands from the gas, with no full bond from its Si to the slab. A form with one may be much lower, and may be the one in which it lands on another face.", "Whatever has over nine atoms other than H is in a wider cell than the rest. Each energy is taken against its own cell's clean slab.", "In RPBE the reactant lies above the free molecule at this structure, so that method's rates here mean little."], "run_times": ["a search for a fragment's poses with the learned potential PET-MAD (107 atoms): 867 s on 16 vCPUs (Intel Xeon).", "a search for a step's saddles with the learned potential PET-MAD (107 atoms): 2,356 s on 16 vCPUs (AMD EPYC).", "rev-vdW-DF2 search for a saddle and its ends in our DFT code, with the learned potential PET-MAD choosing the steps (107 atoms): 534 s on 16 vCPUs (AMD EPYC).", "rev-vdW-DF2 relaxation of a slab in our DFT code (90 atoms): 52 s on 16 vCPUs (AMD EPYC).", "rev-vdW-DF2 single point on a slab in our DFT code, with a search for lower electronic states, 3 runs (90 to 107 atoms): 38 to 737 s each on 16 vCPUs (AMD EPYC, Intel Xeon).", "r²SCAN+rVV10 single point on a slab in our DFT code, with a search for lower electronic states, 2 runs (90 to 107 atoms): 118 to 129 s each on 16 vCPUs (AMD EPYC).", "optB88-vdW single point on a slab in our DFT code, with a search for lower electronic states, 2 runs (90 to 107 atoms): 42 to 63 s each on 16 vCPUs (AMD EPYC, Intel Xeon).", "RPBE single point on a slab in our DFT code, with a search for lower electronic states, 2 runs (90 to 107 atoms): 25 to 39 s each on 16 vCPUs (AMD EPYC).", "searches for saddles and their ends with a learned potential, and not DFT (107 atoms): 32 s on one shared H100.", "rev-vdW-DF2 force constants of an adsorbate by finite differences in our DFT code, 3 runs (107 atoms): 604 to 1,109 s each on 16 vCPUs (AMD EPYC, Intel Xeon)."]}